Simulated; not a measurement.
{"formula": "La5O2NS4", "space_group": "C2/m", "property": "point defect", "of": {"defect": "O on S's site", "site": ["S", "4i", 0.3424, 0, 0.7567]}, "method": {"name": "DD-RSH-CAM supercell at one k-point, with the atoms held where r²SCAN left them after a search in PBEsol, and corrected for its size", "program": "VASP 6.6.1, with our DFT code for the band gap and the permittivities, and pydefect 0.10.1 for the correction", "known_error": "This sort of defect wasn't checked systematically, but donors' levels deeper than 0.1 eV were 0.4 eV from measured ones on average, and anion vacancies' 0.2 eV."}, "notes": ["An electron that might trap itself beside it wasn't sought. Only the nearest neighbours are listed, so longer bonds may be left out.", "In our tests on nine oxides of Zn, Cd or main-group metals, DD-RSH-CAM's gap was always wider than the measured one, by 0.7 eV on average. So this gap may be too wide, and levels may lie nearer one edge or both than is given.", "The remaining notes are on the crystal's structure and ground state.", "The gap in r²SCAN is typically 20 to 30% too narrow, by our tests."], "caution": "Some of these results are doubtful; see the notes after them.", "values": {"host_band_gap_eV": 2.66, "stable_charges": null, "transition_levels": [{"charges": "+1/0", "above_valence_band_eV": null, "below_conduction_band_eV": null}]}, "structure": {"cell": {"a": 15.784, "b": 4.097, "c": 16.79, "beta": 101.04}, "sites": [["La", "4i", 0.0165, 0, 0.1673], ["La", "4i", 0.0778, 0, 0.5933], ["La", "4i", 0.2667, 0, 0.2064], ["La", "4i", 0.3592, 0, 0.5859], ["La", "4i", 0.3756, 0, 0.9755], ["O", "4i", 0.1379, 0, 0.0964], ["O", "4i", 0.4966, 0, 0.0857], ["N", "4i", 0.0728, 0, 0.4504], ["S", "4i", 0.1785, 0, 0.9005], ["S", "4i", 0.2869, 0, 0.4058], ["S", "4i", 0.3424, 0, 0.7567], ["S", "4i", 0.453, 0, 0.2836]], "relaxed_in": "r²SCAN", "starting_structure": "a calculated one from the Materials Project"}, "ground_state": {"method": "r²SCAN", "program": "our DFT code", "energy_above_hull_meV_per_atom": 3, "magnetic_order": "none"}, "notes_on_the_results": {"notes": ["Charges from +2 to −2 were calculated, in a supercell of 72 atoms whose images lie 10.0 Å apart. There, at one mean-value k-point, away from Γ, VASP relaxed 16 defect structures with PBEsol, and then, with r²SCAN, the best at each charge that the defect held. A relaxation stops, often at its first step in the second functional, once it is predicted to gain under 4 meV more in the first or 8 meV in the second, and that gain is counted. One that runs out of steps may have up to 50 meV left. The size correction (after Kumagai and Oba) uses a static permittivity of 19 to 21 by axis. Of three sites it is on the one that is lowest at a charge of 0, by 0.62 and 0.72 eV in PBEsol. Its other charges were started only there, and on another site its levels may differ. Of the four sites that S has, only three were calculated.", "VASP then ran DD-RSH-CAM on two of the defect's structures and on the perfect cell, with the atoms held. Those are the states that were stable in r²SCAN or might become so, and the hybrid hasn't tested any other charge. The valence-band top is the perfect cell's highest level, moved by r²SCAN's step from its k-point to the true top, and the gap of 2.7 eV is DD-RSH-CAM's by our DFT code. DD-RSH-CAM's share of exact exchange falls from 100% at short range to 17% at long range, which is the inverse of the crystal's electronic permittivity, and is half way between at 0.4 Å.", "The study in r²SCAN has these doubts. At a charge of +1 no opposite charge draws the hole, and the perfect crystal may trap one about as deeply, as it did in about half of our other such cases. So that charge's energy and levels aren't settled. Whether a charge more positive than 0 is stable isn't known, since that turns on an energy that this method can't give. The hybrid ran only on its structures, so a level beside a charge of +1 isn't settled here either.", "As the Fermi level rises through the gap, the defect's charge seems to go from +1 to 0. (+1/0) isn't settled, and came out 0.61 eV above the valence-band top and 2.05 eV below the conduction-band bottom. No negative state was found to be stable in the gap.", "Counting from the valence-band top, the study from r²SCAN's energies, in HSE06's gap of 2.3 eV, has (+1/0) at 0.16 eV. That puts (+1/0) 2.11 eV below HSE06's conduction-band bottom. That study's energy at a charge of +1 isn't plain r²SCAN's, whose self-interaction tends to spread a carrier. The trapped hole's energy is taken from its orbital, as calculated in the same structure without that carrier. Not all of that study's levels are settled.", "At a charge of 0, it has 3 La at 2.25 to 2.92 Å and 2 O at 3.20 Å, where S had 5 La at 2.82 to 3.11 Å, 3 O at 3.18 to 3.30 Å and 1 S at 3.42 Å, and lies 0.6 Å off the site. At a charge of +1, with one unpaired electron and 83% of the atoms' spin on two N, it has 3 La at 2.27 to 2.83 Å and 2 O at 3.23 Å, where S had 5 La at 2.82 to 3.11 Å, 3 O at 3.18 to 3.30 Å and 1 S at 3.42 Å, and lies 0.6 Å off the site.", "Much of the conduction-band bottom lies on La, whose 4f levels r²SCAN misplaces, so the defect's levels are less sure than usual."]}, "run_times": {"this_property": ["Our DFT code, r²SCAN DFPT permittivity and Born charges with their ground state (24 atoms, 40 k-points, 160-point k-mesh for the field's response in a reduced basis): 15 min on 16 vCPUs (Intel Xeon).", "Our DFT code, RPA@r²SCAN dielectric matrix at one q-point with its ground state (24 atoms, 3 k-points, 2,223 empty bands, 100 eV screening cutoff): 2.1 min on 16 vCPUs (AMD EPYC).", "Our DFT code, DD-RSH-CAM single point (24 atoms, 24 k-points): 3.4 min on 32 vCPUs (AMD EPYC).", "Our DFT code, DD-RSH-CAM's screened stand-in single point with band energies (24 atoms, 24 k-points, bands at 3 k-points): 4.9 min on 32 vCPUs (AMD EPYC).", "Our DFT code, r²SCAN single point (24 atoms, 24 k-points): 19 s on 4 vCPUs (Intel Xeon).", "Our DFT code, HSE06 single point with band energies (24 atoms, 24 k-points, bands at 3 k-points): 4.4 min on 32 vCPUs (Intel Xeon).", "Our DFT code, r²SCAN single point with band energies (24 atoms, 40 k-points, bands at 4 k-points): 13 s on 16 vCPUs (Intel Xeon).", "Our DFT code, r²SCAN DFPT Γ-point phonons, permittivity and Born charges with their ground state (24 atoms, 40 k-points, 160-point k-mesh for the field's response in a reduced basis): 66 min on 16 vCPUs (AMD EPYC).", "pydefect, finite-size charge corrections, 20 runs: 1 to 10 s each on 4 vCPUs, summing to 52 s.", "Its runs, timed or not, include those on the perfect crystal, and the semilocal search for the defect's structures."]}}